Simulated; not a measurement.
{"formula": "CaNiCu2", "space_group": "R-3m", "property": "orbital make-up of the electronic states", "method": {"name": "r²SCAN, with Löwdin's projections of the states", "program": "our DFT code", "known_error": "In our tests on 61 crystals, our DFT code and VASP agreed within 0.05 eV on a centre and 1 point on a share nine times in ten, but another choice of orbitals often changes a share by 10 to 60% of itself, and typically moves a centre by 0.1 eV, or by 0.3 for an early metal's d and 0.7 for a metal's p."}, "notes": ["Our DFT code projects the states on free atoms' orbitals, made orthogonal by Löwdin's method, and our own script averages over energy, so counts and shares are approximate.", "A shell's centre is the mean energy of the middle 80% of its filled states, over all its element's atoms, and its marks are the means around their 10% and 90% points. Its count includes its share of the bonds, so a formally empty shell has one too.", "Energies are from the Fermi level, and states are counted down to −12 eV. A shell may have gaps between its marks, so its centre is a mean and needn't be a level. Weight in a distant band can pull a mark far out, and the centre too.", "Densities of states are of both spins, and are converged to about 5%, except beside narrow peaks and in dips. Those at the Fermi level are averaged over about 0.1 eV, so beside a steep edge they take in its tail.", "The empty d shell of Ca is projected on for the shares, and not for the counts.", "The d shell of Ca is wide enough to take in part of the neighbours' states, so its weight at the Fermi level can be too high."], "caution": "Some of these results are doubtful; see the notes after them.", "values": {"filled_shells": {"Ni 3d": {"electrons_per_atom": 9.1, "centre_eV": -1.42, "lower_mark_eV": -3.1, "upper_mark_eV": -0.6}, "Cu 3d": {"electrons_per_atom": 9.8, "centre_eV": -3.24, "lower_mark_eV": -4.1, "upper_mark_eV": -2.0}}, "states_at_the_fermi_level_per_eV_per_atom": 0.43, "mean_states_per_eV_per_atom_in_ranges_from_the_fermi_level": {"−1.5 to 0 eV": 1.33, "−0.3 to 0 eV": 0.35, "0 to 0.3 eV": 0.49, "0 to 1.5 eV": 0.5}, "shares_at_the_fermi_level_percent": {"Ni 3d": 30, "Ca 3d": 14, "Cu 3d": 13, "the rest": 42}, "states_at_the_fermi_level_per_eV_per_atom_of_its_element": {"Ca 3d": 0.25, "Ni 3d": 0.52, "Cu 3d": 0.11}}, "structure": {"cell": {"a": 5.061, "c": 24.57}, "sites": [["Ca", "3a", 0, 0, 0], ["Ca", "6c", 0, 0, 0.1411], ["Ni", "3b", 0, 0, 0.5], ["Ni", "6c", 0, 0, 0.3322], ["Cu", "18h", 0.1657, 0.8343, 0.4135]], "relaxed_in": "r²SCAN", "starting_structure": "a calculated one from the Open Quantum Materials Database"}, "ground_state": {"method": "r²SCAN", "program": "our DFT code", "energy_above_hull_meV_per_atom": 18, "magnetic_order": "none"}, "notes_on_the_results": {"notes": ["Within 1.5 eV of the Fermi level the density of states, per eV and atom and averaged over about 0.1 eV, is highest (2.60) at −1.35 eV. It stays above half of that from −1.73 to −0.88 eV, which reaches beyond those 1.5 eV. Within 1.5 eV of the Fermi level it is lowest (0.34) at −0.20 eV.", "The rest of the states lies in shells that aren't named, such as most elements' outer s, or in no orbital, as between the atoms. At the Fermi level it is so large that the named shells are a poor description. Most metals' empty p shells aren't projected on, so their neighbours' counts and shares take in part of that weight."]}, "run_times": {"this_property": ["Our DFT code, r²SCAN single point with density of states, 2 runs (12 atoms, 8×8×8 k-mesh, 15×15×15 k-mesh for the density of states): 37 to 39 s each on 16 vCPUs (AMD EPYC).", "Of these, the runs added for the analysis of the shells (methods run: r²SCAN) used 10 vCPU-minutes.", "Of these, the runs added for the analysis of the Fermi level (methods run: r²SCAN) used 9.9 vCPU-minutes.", "A calculation may also rest on runs that weren't added for it."]}}